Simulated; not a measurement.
{"formula": "Na15Pb4", "space_group": "I-43d", "property": "plasma frequency and Fermi velocity", "method": {"name": "r²SCAN", "program": "The DFT code and BoltzTraP2 26.3.1", "known_error": "In our tests on 28 metals, its plasma frequencies missed the measured ones by 13% in the median and were mostly too high, most of all in the magnets Fe and FeSn, at 1.7 and 2.6 times the measured."}, "notes": ["BoltzTraP2 interpolated the bands from 145 irreducible k-points. The sums over the Fermi surface are at 300 K, without spin–orbit coupling. The plasma frequency is Drude's, unscreened. All electrons are taken to have one mean free path λ, which isn't calculated. Correlations that make electrons heavier are left out.", "These are the figures of the magnetic order that is given, and can change much with that order."], "caution": "The crystal's structure or ground state is in some doubt; see the notes after the results.", "structure": {"cell": {"a": 13.204}, "sites": [["Na", "12a", 0.375, 0, 0.25], ["Na", "48e", 0.0392, 0.3761, 0.1517], ["Pb", "16c", 0.2083, 0.2083, 0.2083]], "relaxed_in": "r²SCAN", "starting_structure": "a measured one from the Crystallography Open Database"}, "values": {"plasma_frequency_eV": 1.01, "rms_fermi_velocity_1e5_m_per_s": 1.6, "resistivity_times_mean_free_path_1e-16_ohm_m2": 86.1, "spin_polarisation_of_current_percent": -74}, "ground_state": {"method": "r²SCAN", "program": "dft", "energy_above_hull_meV_per_atom": 0, "magnetic_order": "ferromagnetic", "kind_of_order_is_decided_in_this_method": false}, "notes_on_the_results": {"notes": ["The mean plasma frequency is 0.37 eV for the majority spin and 0.94 eV for the minority spin, which add in squares. In these sums the two spins have 0.15 and 0.31 states per eV and atom, with root-mean-square velocities of 1.01 and 1.82 × 10⁵ m/s. With one relaxation time, the current's spin polarisation is 74%, in favour of the minority spin.", "The remaining notes are on the crystal's structure and ground state.", "The magnetic order is undecided, since the lowest states are too close to rank with confidence. DFT often gives a metal weak moments that the real one lacks, so this one's may not be real.", "The moments vanish in a run with spin–orbit coupling, so the magnetic order that is given may exist only without it."]}, "run_times": {"this_property": ["r²SCAN single point with band energies, 14 runs (38 atoms, 5×5×5 k-mesh, spin-polarised): from 1.7 min (bands at 8 k-points) to 16 min (bands at 320 k-points) on 16 vCPUs (Intel Xeon), summing to 1.7 h.", "BoltzTraP2, band interpolation and Boltzmann transport, 5 runs (38 atoms, 21 bands): from 2 s (8 irreducible k-points) to 4 s (145 irreducible k-points) on 4 vCPUs, summing to 14 s.", "Together these used 28 vCPU-hours."]}}